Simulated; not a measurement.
{"material": "amorphous SiO₂/largely crystalline HfO₂ with an oxide layer of Tm, at 3.6×10¹⁴ cations/cm²", "family": "thinner and thicker dipole layers between amorphous silica and largely crystalline hafnia", "design": {"dopant": "Tm", "codopant": null, "share": 50, "cations": 4}, "added_cations_1e14_per_cm2": {"Tm": 3.63}, "method": "Learned potentials made this structure. NEP89 quenched the two films, and PET-MAD relaxed them, and then, with every mass set to 25 u, melted the middle of the stack at 5000 K, held it at 3200 K for 4.5 ps, cooled it to 1400 K in 9 ps and then to 100 K, and relaxed it. r²SCAN in our DFT code at 500 eV (PAW, Γ point, dipole correction) then relaxed it for up to 12 steps, towards 0.12 eV/Å. Atoms tagged 0 stayed where the potentials put them, and those tagged 2 moved as one body. The undoped stacks' and crystalline oxides' values were calculated beforehand in our DFT code, with the same PAW files. A threshold shift is the vacuum step of a blank, which is the same stack with a layer of HfO₂, less this stack's. The learned potential is poor for open 4f shells, so it melted Lu in place of Tm, and only the DFT relaxation tells the two apart. There Tm is trivalent, with its 4f electrons held in the core, so their levels are left out of the gap. The blank's layer has as many cations as this one. What HSE06 adds to the blank is taken from a blank with eight. No cell was tested for whether bonds still join the silica to the hafnia.", "check_against_measurements": "At this dose the method failed its check. With La, Al and Y, mean shifts from the blank were 0.165 V off, where predicting no shift gives 0.166, though the three came out in the measured order. From the stack with no layer, which wasn't the check's zero, they were 0.05 V off. The measured values were interpolated or scaled from other doses, and the other elements and quantities are unchecked at this one. No measured shift was compared for Tm.", "limits": "There is no silicon channel, gate metal or fixed charge, and the layer was put at the interface by hand. The potentials have no explicit long-range electrostatics. PET-MAD's energies favour large dipoles more than r²SCAN's do, so it probably exaggerates differences between layers. The slab's free faces can set its gap. The melt's height is fixed by an assumed volume for each oxide, which the added thickness mostly repeats.", "note": "This is one small glass. Its step scatters from glass to glass by 0.6 to 1.2 V, depending on the layer, so only the mean of many is a prediction. A state's shares are as our DFT code divides it among the atoms, and another division would give other shares.", "caution": "Some of these results are doubtful; see the notes after them.", "zero_of_the_shifts": "The blank only adds HfO₂ to HfO₂, which should shift nothing, yet its vacuum step lies 0.21 ± 0.05 V from that of the stack with no layer, for an unknown cause. So the zero of these shifts is unsure by about that much, and those from the blank were mostly more negative than the measured ones. This layer's mean shift is negative from the blank and positive from the stack with no layer, so the calculation doesn't show which way it moves a threshold.", "threshold_shift_of_all_cells_V": {"mean": -0.012, "standard_error": 0.068, "cells": 128, "mean_from_the_stack_with_no_layer": 0.201}, "r2SCAN": {"vacuum_step_hafnia_less_silica_eV": -1.484, "slab_gap_eV": 4.266, "highest_filled_state_shares": {"O": 0.95, "Si": 0.0, "Hf": 0.05, "Tm": 0.0}, "lowest_empty_state_shares": {"O": 0.4, "Si": 0.0, "Hf": 0.57, "Tm": 0.02}, "threshold_shift_V": 0.806, "largest_force_left_eV_per_angstrom": 0.753, "dopants": {"Tm": {"effective_coordination_number": 4.88, "oxygen_bond_angstrom": 2.177, "share_of_its_oxygens_on_Si": 0.38, "share_of_its_oxygens_on_Hf": 0.69}}, "Si_O_Si_bridges": 44, "oxygens_on_one_Si": 8, "O_O_bonds": 0}, "structure_from_the_learned_potentials": {"cell_angstrom": [10.5, 10.5, 28.0], "elements": "O Si O Si O O O O O O Si O Si O O O O Si O Si O O O Si O O Si O O O O Si Si Si O O Si O Si O O O O O O O Si Si Si O Si O Si Si O Si O O O O Si O Si Si O O O O O O Si O O Hf O O O O O O O Hf O O Hf O O Hf Hf Hf Hf O O O O O Hf O O O O O Hf O Hf Hf Hf O Hf O Hf Hf O O O Hf O Hf Hf O O O O Hf O O O O O O Hf O O Hf O O Hf O O Hf Hf O O O Tm Tm O O O Tm O O O Tm", "tags": "1000110001011011010110111001100111110001110011100010011110000100000001001121121222111222111222112121122121211221121121122122122221122211211222111111111111", "positions_angstrom": [[1.179, 2.937, 10.629], [8.499, 0.38, 6.648], [6.005, 5.307, 8.24], [9.253, 5.872, 7.183], [6.412, 1.622, 12.66], [7.081, 3.635, 10.017], [2.183, 1.842, 8.429], [8.112, 10.235, 8.091], [0.698, 2.908, 6.509], [6.123, 9.011, 9.501], [9.8, 2.844, 7.356], [8.862, 5.381, 10.671], [0.97, 1.773, 9.515], [5.594, 0.103, 7.622], [4.611, 4.64, 13.077], [8.8, 0.88, 11.528], [1.512, 9.627, 8.098], [6.406, 8.512, 11.01], [10.091, 1.973, 8.692], [9.044, 6.89, 10.105], [4.557, 4.014, 10.246], [7.318, 10.379, 5.636], [6.671, 0.944, 10.02], [4.686, 5.069, 11.512], [10.37, 9.408, 12.45], [7.854, 5.862, 6.351], [1.434, 7.113, 6.334], [10.342, 6.95, 13.38], [2.923, 8.441, 10.007], [1.994, 0.681, 6.068], [9.397, 4.352, 7.722], [0.46, 7.893, 12.237], [10.296, 0.327, 11.706], [1.335, 2.84, 12.238], [8.732, 2.065, 14.271], [6.893, 9.691, 12.008], [5.011, 2.874, 6.433], [5.503, 6.865, 6.133], [4.252, 7.87, 6.141], [7.776, 7.657, 10.776], [2.112, 8.001, 12.333], [0.702, 0.402, 10.362], [9.069, 6.907, 8.447], [4.816, 9.271, 5.425], [10.439, 7.467, 10.729], [3.48, 6.095, 11.206], [7.533, 4.651, 11.204], [2.5, 8.381, 8.489], [2.096, 2.129, 6.824], [8.59, 2.023, 6.626], [3.382, 7.697, 11.353], [5.71, 4.23, 5.852], [5.738, 3.947, 9.117], [7.859, 3.46, 14.173], [7.836, 4.032, 12.664], [7.164, 0.747, 11.568], [2.799, 2.55, 12.75], [1.685, 7.072, 7.954], [0.053, 6.23, 6.215], [9.991, 10.393, 6.342], [1.025, 9.971, 6.568], [6.222, 5.632, 11.359], [6.66, 10.376, 8.804], [6.28, 5.552, 6.64], [3.852, 8.416, 7.608], [5.303, 1.534, 5.551], [3.381, 3.003, 6.399], [5.571, 2.79, 7.978], [1.128, 8.597, 5.739], [0.574, 1.37, 12.719], [5.718, 0.02, 5.999], [2.946, 6.941, 5.648], [8.592, 5.315, 18.799], [10.148, 6.653, 18.435], [6.546, 9.254, 20.755], [2.986, 10.068, 16.808], [10.3, 2.816, 18.01], [6.544, 4.008, 20.756], [6.494, 2.949, 14.888], [8.297, 3.682, 22.567], [8.296, 8.933, 22.568], [4.794, 5.122, 21.05], [1.666, 7.628, 18.248], [1.227, 5.291, 19.0], [7.556, 5.04, 17.02], [10.045, 9.256, 20.752], [1.303, 1.239, 22.515], [8.295, 10.37, 21.042], [0.281, 5.332, 14.513], [3.199, 0.932, 18.357], [3.964, 5.587, 14.896], [10.048, 1.281, 20.561], [4.797, 1.239, 22.514], [3.042, 4.009, 20.757], [6.578, 3.48, 18.022], [8.024, 10.42, 18.957], [4.796, 10.369, 21.043], [3.884, 3.563, 15.4], [1.293, 3.679, 22.575], [6.562, 9.701, 16.653], [0.922, 3.551, 15.527], [6.545, 6.532, 20.565], [3.045, 7.785, 22.146], [4.327, 7.614, 15.076], [3.044, 2.532, 22.142], [1.229, 4.061, 17.423], [10.046, 2.535, 22.143], [3.058, 5.417, 16.933], [9.756, 0.989, 18.158], [1.291, 8.932, 22.569], [1.295, 5.12, 21.049], [6.897, 8.525, 18.216], [9.642, 8.51, 17.943], [3.048, 1.286, 20.555], [1.224, 0.148, 18.754], [3.426, 6.698, 18.463], [4.791, 3.68, 22.57], [6.532, 1.469, 18.402], [4.6, 3.825, 17.293], [10.048, 4.004, 20.756], [8.288, 1.242, 22.512], [7.528, 7.033, 17.222], [1.301, 6.492, 22.519], [1.294, 10.372, 21.042], [8.011, 1.469, 17.034], [3.05, 6.535, 20.562], [3.044, 9.26, 20.76], [10.045, 6.531, 20.565], [8.297, 6.491, 22.52], [8.525, 4.595, 15.17], [4.645, 9.287, 15.977], [6.543, 1.282, 20.556], [4.796, 8.929, 22.568], [6.546, 7.783, 22.147], [0.004, 5.752, 16.633], [2.112, 5.887, 14.431], [10.046, 7.788, 22.144], [4.939, 0.06, 18.994], [4.881, 1.741, 17.277], [6.543, 2.534, 22.14], [8.297, 5.121, 21.047], [4.795, 6.489, 22.524], [4.592, 5.113, 18.966], [4.913, 8.02, 17.959], [4.599, 2.381, 13.766], [7.067, 0.876, 15.143], [5.014, 0.322, 14.748], [10.46, 0.407, 16.328], [0.421, 3.906, 13.03], [0.192, 1.82, 14.795], [4.943, 8.101, 11.665], [2.751, 2.846, 18.002], [5.69, 5.271, 16.281], [1.0, 9.185, 17.1]]}, "structure_after_r2SCAN": {"cell_angstrom": [10.5, 10.5, 28.0], "elements": "O Si O Si O O O O O O Si O Si O O O O Si O Si O O O Si O O Si O O O O Si Si Si O O Si O Si O O O O O O O Si Si Si O Si O Si Si O Si O O O O Si O Si Si O O O O O O Si O O Hf O O O O O O O Hf O O Hf O O Hf Hf Hf Hf O O O O O Hf O O O O O Hf O Hf Hf Hf O Hf O Hf Hf O O O Hf O Hf Hf O O O O Hf O O O O O O Hf O O Hf O O Hf O O Hf Hf O O O Tm Tm O O O Tm O O O Tm", "tags": "1000110001011011010110111001100111110001110011100010011110000100000001001121121222111222111222112121122121211221121121122122122221122211211222111111111111", "positions_angstrom": [[1.149, 2.973, 10.614], [8.499, 0.38, 6.648], [6.005, 5.307, 8.24], [9.253, 5.872, 7.183], [6.531, 1.71, 12.544], [7.071, 3.652, 10.039], [2.183, 1.842, 8.429], [8.112, 10.235, 8.091], [0.698, 2.908, 6.509], [6.138, 9.023, 9.52], [9.8, 2.844, 7.356], [8.887, 5.41, 10.651], [0.974, 1.794, 9.521], [5.594, 0.103, 7.622], [4.712, 4.605, 12.981], [8.887, 0.945, 11.452], [1.512, 9.627, 8.098], [6.452, 8.556, 11.032], [10.091, 1.973, 8.692], [9.077, 6.923, 10.104], [4.532, 4.061, 10.205], [7.318, 10.379, 5.636], [6.696, 0.98, 9.975], [4.709, 5.12, 11.449], [10.387, 9.484, 12.462], [7.854, 5.862, 6.351], [1.434, 7.113, 6.334], [10.422, 7.066, 13.393], [2.962, 8.458, 9.994], [1.994, 0.681, 6.068], [9.397, 4.352, 7.722], [0.494, 7.989, 12.216], [10.376, 0.42, 11.752], [1.382, 2.879, 12.222], [8.824, 2.089, 14.105], [6.978, 9.763, 11.992], [5.011, 2.874, 6.433], [5.503, 6.865, 6.133], [4.252, 7.87, 6.141], [7.828, 7.709, 10.792], [2.146, 8.127, 12.321], [0.792, 0.439, 10.411], [9.069, 6.907, 8.447], [4.816, 9.271, 5.425], [10.471, 7.515, 10.726], [3.503, 6.166, 11.245], [7.539, 4.714, 11.181], [2.5, 8.381, 8.489], [2.096, 2.129, 6.824], [8.59, 2.023, 6.626], [3.422, 7.772, 11.368], [5.71, 4.23, 5.852], [5.738, 3.947, 9.117], [7.943, 3.472, 14.123], [7.818, 4.169, 12.675], [7.266, 0.8, 11.482], [2.878, 2.583, 12.623], [1.685, 7.072, 7.954], [0.053, 6.23, 6.215], [9.991, 10.393, 6.342], [1.025, 9.971, 6.568], [6.229, 5.716, 11.264], [6.66, 10.376, 8.804], [6.28, 5.552, 6.64], [3.852, 8.416, 7.608], [5.303, 1.534, 5.551], [3.381, 3.003, 6.399], [5.571, 2.79, 7.978], [1.128, 8.597, 5.739], [0.618, 1.459, 12.792], [5.718, 0.02, 5.999], [2.946, 6.941, 5.648], [9.016, 5.088, 18.627], [10.419, 6.668, 18.254], [6.881, 9.094, 20.545], [3.289, 9.993, 16.563], [10.82, 2.256, 17.284], [6.879, 3.848, 20.546], [6.609, 2.879, 14.84], [8.632, 3.522, 22.357], [8.631, 8.773, 22.358], [5.129, 4.962, 20.84], [1.936, 7.555, 18.05], [1.526, 5.181, 18.77], [7.824, 5.105, 16.947], [10.38, 9.096, 20.541], [1.638, 1.079, 22.305], [8.63, 10.211, 20.832], [0.465, 5.384, 14.413], [3.506, 0.77, 18.175], [4.119, 5.54, 14.785], [10.383, 1.121, 20.35], [5.132, 1.079, 22.304], [3.377, 3.849, 20.547], [6.988, 3.395, 17.773], [8.288, 10.185, 18.737], [5.131, 10.21, 20.832], [4.12, 3.49, 15.263], [1.628, 3.52, 22.365], [6.745, 9.531, 16.456], [1.287, 3.675, 15.336], [6.88, 6.372, 20.355], [3.38, 7.626, 21.936], [4.548, 7.542, 14.81], [3.38, 2.373, 21.932], [1.518, 3.843, 17.256], [10.38, 2.375, 21.933], [3.309, 5.274, 16.744], [10.119, 0.332, 17.807], [1.626, 8.773, 22.359], [1.63, 4.96, 20.839], [6.826, 8.561, 18.224], [10.216, 8.638, 17.609], [3.383, 1.126, 20.344], [1.613, -0.053, 18.554], [3.618, 6.504, 18.288], [5.126, 3.52, 22.36], [6.93, 1.409, 18.19], [4.956, 3.713, 17.08], [10.383, 3.845, 20.546], [8.623, 1.083, 22.302], [7.93, 7.103, 17.564], [1.636, 6.332, 22.308], [1.629, 10.212, 20.831], [8.358, 1.177, 16.777], [3.385, 6.376, 20.352], [3.379, 9.1, 20.55], [10.38, 6.371, 20.355], [8.632, 6.331, 22.31], [8.711, 4.538, 15.143], [4.901, 9.195, 15.705], [6.878, 1.122, 20.346], [5.131, 8.769, 22.358], [6.881, 7.623, 21.937], [0.165, 5.826, 16.465], [2.282, 6.03, 14.359], [10.38, 7.628, 21.934], [5.314, -0.16, 18.771], [5.255, 1.635, 17.162], [6.878, 2.374, 21.93], [8.632, 4.961, 20.837], [5.13, 6.329, 22.314], [4.917, 4.963, 18.758], [4.996, 7.875, 17.749], [4.713, 2.342, 13.595], [7.235, 0.785, 14.895], [5.188, 0.255, 14.516], [10.822, 0.002, 15.914], [0.511, 4.036, 12.915], [0.2, 1.9, 15.002], [4.98, 8.187, 11.695], [3.077, 2.698, 17.809], [5.968, 5.302, 16.16], [1.483, 8.831, 16.455]]}, "notes_on_the_results": {"known_limit": "Where our DFT code holds a lanthanide's 4f shell in the core, it uses pslibrary's PAW files with an added f projector. That projector was set by agreement with VASP, so a repeat in VASP isn't wholly independent. "}, "run_times": ["melt and quench of 2 cells with the learned potential PET-MAD, 64 runs (154 atoms): 1,906 to 5,126 s each on 4 vCPUs (AMD EPYC, Intel Xeon).", "r²SCAN relaxation in our DFT code, 128 runs (154 atoms): 114 to 823 s each on 16 vCPUs (AMD EPYC, Intel Xeon).", "HSE06 single point in our DFT code, 4 runs (154 atoms): 477 to 564 s each on 16 vCPUs (AMD EPYC)."]}